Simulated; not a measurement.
{"property": "XPS core-level shifts at a defect", "host": "wurtzite AlN", "formula": "AlN", "space_group": "P6_3mc", "defect": "Si on a site of Al next to Y on a site of Al", "symbol": "Si_Al–Y_Al(+1)", "charge": 1, "series": ["Core-level shifts of Si in wurtzite AlN", "Core-level shifts of Y in wurtzite AlN", "Core-level shifts of the host's atoms around a guest on a site of Al next to Y on a site of Al in wurtzite AlN"], "method": "Every value is calculated by DFT, and not measured, in the plane-wave PAW program VASP 6.6.1. The cell has 160 sites, on a lattice from r²SCAN in our DFT code, with one mean-value k-point, a cutoff of 410 eV and the PAW files Al_GW, N, Si_GW and Y_sv. The start is the lowest state of this charge in an earlier search of many sites, shapes and spins, in r²SCAN and HSE06. Its relaxation is in the meta-GGA r²SCAN, as a closed shell. That state's bonds, charges and core levels are used to choose at most three atoms, within 5.5 Å of the defect. On that structure, r²SCAN, the screened hybrid HSE06 and the GGA PBEsol give each one's binding energy as the difference of two total energies (ΔSCF), without and with a whole core hole. Its electron leaves the cell, the valence electrons relax, and the atoms and the other core electrons are held. The hole has no spin, and there is no spin–orbit coupling. Such an energy holds a constant of the PAW file, so only its shift is given, from a reference in the same supercell. Our own code aligns each cell with the perfect one by its far atoms' core levels, and takes out the potential of a charged defect's images, as Kumagai and Oba's point charges (Phys. Rev. B 89, 195205) in the crystal's calculated static permittivity. Bader charges are from critic2, with the smooth valence density summed in the whole density's basins, so they can differ from all-electron ones. The warm-ups start from neutral atoms' density, which in a charged cell draws a harmless warning from VASP's mixer (BRMIX).", "definitions": "A positive shift is to a higher binding energy. It's that between two peaks of one sample, with one Fermi level, in the limit of few defects. A defect that moves the Fermi level also moves all the peaks together, which isn't counted. A charged defect's own potential is counted, with no screening by free carriers or by a nearby defect of the other sign. The initial-state part is from the Kohn–Sham core level in the ground state, and the screening part is the rest, which is negative where the electrons screen the hole better than at the reference. The final state is the one that an SCF with a closed shell reached, and there are no satellites, widths or intensities. Few atoms lie beside a dilute defect, so a shift doesn't show that its peak could be seen. A small v is a vacancy.", "lab_check": "This method missed its lab check, whose mark was a mean miss of 25%. On 36 shifts of a host's atom with one or two known bonds changed, r²SCAN's mean miss was 0.63 eV, or 56% of the measured shifts' mean size (59% in HSE06 and 52% in PBEsol). Of the 34 that were measured at 0.3 eV or more, it gave 33 the right sign and 1 almost no shift, but it gave the smaller shift of Si–H in silicon the wrong sign. All are lines of O, C, Si, Ge or As, so no metal's line was checked, and none was measured at a lone defect in a bulk crystal. They are of the same bond at a surface, at an interface or in a film, where its strain, screening and charge differ. Our shift was too large in 13 of the 14 where our defect was charged (mostly O–H), and too small in 15 of the 22 where it was neutral. On 6 shifts between two forms of a guest, mostly in heavily doped or implanted samples, r²SCAN's mean miss was 2.55 eV (89%), with every sign right. Most of that miss is from two shifts in SiO₂ between forms of opposite charge, which it made about 2.5 times too large.", "known_error": "In our tests in r²SCAN, a cell about twice as large moved 35 shifts at 16 charged defects by a mean 0.02 eV (1.5% of their mean size) and at most 0.08, and 12 shifts at 6 neutral ones by a mean 0.04 eV (6%) and at most 0.15, at a deep defect in silicon. A cutoff of 600 eV with harder PAW files for the light elements moved 20 shifts by a mean 0.01 eV (0.7%). Like atoms' core levels in the perfect cells differ by up to 0.04 eV, and mostly by under 0.01, so a shift of under 0.1 eV means little. Searching 61 defects again, with three times the random moves, found a lower state at 7 of their 183 stable charges (4%).", "notes": ["In our tests on a few gas molecules, the frozen core of this PAW file for Si made Si 2p shifts about 10% larger than all-electron ΔSCF's in PySCF with bonds to F or Cl, and about 20% with bonds to O."], "lines": [{"line": "Si 2p", "atom": "Si1", "which": "the defect's own Si", "neighbours_in_r²SCAN": "4 N at 1.73 to 1.79 Å", "Bader_charge_in_r²SCAN_e": 3.02, "against": "the line of Si_Al(+1) in the same crystal", "shift_eV": {"r²SCAN": -0.15, "HSE06": -0.14, "PBEsol": -0.14}, "agreement_between_methods": "The three methods agree on the sign. They span 0.01 eV, or 7% of their mean size.", "parts_in_r²SCAN_eV": {"initial_state": -0.15, "screening": 0.0}, "alignment_and_images_included_in_r²SCAN_eV": 0.02, "reference_sites_in_r²SCAN": [{"neighbours": "4 N at 1.78 Å", "Bader_charge_e": 3.02}]}, {"line": "Y 3d", "atom": "Y2", "which": "the defect's own Y", "neighbours_in_r²SCAN": "5 N at 2.15 to 2.88 Å", "Bader_charge_in_r²SCAN_e": 1.96, "against": "the line of Y_Al(0) in the same crystal", "shift_eV": {"r²SCAN": 0.59, "HSE06": 0.6, "PBEsol": 0.58}, "agreement_between_methods": "The three methods agree on the sign. They span 0.02 eV, or 3% of their mean size.", "parts_in_r²SCAN_eV": {"initial_state": 0.59, "screening": 0.0}, "alignment_and_images_included_in_r²SCAN_eV": 0.41, "reference_sites_in_r²SCAN": [{"neighbours": "5 N at 2.16 to 2.92 Å", "Bader_charge_e": 1.95}]}, {"line": "N 1s", "atom": "N3", "which": "the N whose bonds the defect changes most, or one of several such, which is on or near a site of its own, 1.7 Å from the nearest part of the defect", "neighbours_in_r²SCAN": "1 Si at 1.73 Å, 2 Al at 1.90 to 1.92 Å and 1 Y at 2.20 Å", "Bader_charge_in_r²SCAN_e": -2.28, "against": "the line of N in the perfect crystal", "shift_eV": {"r²SCAN": 0.64, "HSE06": 0.66, "PBEsol": 0.64}, "agreement_between_methods": "The three methods agree on the sign. They span 0.02 eV, or 3% of their mean size.", "parts_in_r²SCAN_eV": {"initial_state": 0.68, "screening": -0.04}, "alignment_and_images_included_in_r²SCAN_eV": 0.45, "reference_sites_in_r²SCAN": [{"neighbours": "4 Al at 1.89 to 1.90 Å", "Bader_charge_e": -2.4}]}], "structure_in_r²SCAN": {"shape": "One Si lies on a 4-fold site of Al, with 4 N at 1.73 to 1.79 Å. One Y lies on a 4-fold site of Al, with 5 N at 2.15 to 2.88 Å. Those two atoms are 3.20 Å apart.", "largest_force_eV_per_Å": 0.02, "nearest_and_most_shifted_atoms": {"columns": "atom, x, y and z (Å from the defect's middle), Bader charge (e), and initial-state shift (eV; Al 2p, N 1s, Si 2p and Y 3d) from its own site in the perfect crystal, or for one of the defect's own atoms from its reference", "rows": ["Si1 0.805 -1.382 0.041 +3.02 -0.15", "Y2 -0.805 1.382 -0.041 +1.96 +0.59", "N3 0.978 0.218 -0.604 -2.28 +0.68", "N4 2.244 -2.240 -0.507 -2.38 +1.11", "N5 0.753 -1.333 1.829 -2.38 +1.25", "N6 -0.707 -2.162 -0.514 -2.38 +1.34", "N7 -2.589 0.341 -0.629 -2.27 -0.04", "N8 -0.819 3.447 -0.636 -2.27 -0.14", "N9 -0.812 1.362 2.155 -2.29 +0.16", "N10 -0.800 1.363 -2.923 -2.39 +0.91", "Al11 2.314 -2.238 2.528 +2.40 +0.59", "Al12 2.296 -2.238 -2.462 +2.40 +0.60", "Al13 3.866 -1.325 0.054 +2.40 +0.63", "Al14 2.300 -4.059 0.066 +2.40 +0.45", "Al15 -0.814 3.246 -2.489 +2.40 +0.29", "Al16 -2.429 0.434 -2.486 +2.40 +0.34", "Al17 -0.820 -2.229 2.528 +2.40 +0.63", "Al18 -0.796 -4.025 0.055 +2.40 +0.62"]}, "references": {"Si_Al(+1)": "One Si lies on a 4-fold site of Al, with 4 N at 1.78 Å.", "Y_Al(0)": "One Y lies on a 4-fold site of Al, with 5 N at 2.16 to 2.92 Å."}, "primitive_cell_Å": ["3.1071 0.0000 0.0000", "-1.5536 2.6908 0.0000", "0.0000 0.0000 4.9789"], "supercell_matrix": [[-4, 0, 0], [1, -2, 2], [2, 5, 0]], "nearest_image_Å": 12.4}, "run_times": ["r²SCAN relaxation in VASP, with core levels and a triplet's single point, 3 runs (160 atoms): 323 to 799 s each on 16 vCPUs (AMD EPYC, Intel Xeon).", "r²SCAN relaxation of the perfect cell in VASP, with core levels (160 atoms): 205 s on 16 vCPUs (AMD EPYC).", "r²SCAN single point in VASP, and its Bader charges in critic2, 4 runs (160 atoms): 228 to 245 s each on 16 vCPUs (AMD EPYC, Intel Xeon).", "r²SCAN single points without a core hole and with each, in VASP, from a semilocal warm-up, 4 runs (160 atoms): 305 to 1,089 s each on 16 vCPUs (AMD EPYC, Intel Xeon).", "HSE06 single point without a core hole, in VASP, from a semilocal warm-up, 4 runs (160 atoms): 424 to 795 s each on 16 vCPUs (AMD EPYC, Intel Xeon).", "HSE06 single point with a core hole, in VASP, from a semilocal warm-up, 6 runs (160 atoms): 395 to 711 s each on 16 vCPUs (AMD EPYC, Intel Xeon).", "PBEsol single points without a core hole and with each, in VASP, from a semilocal warm-up, 4 runs (160 atoms): 100 to 362 s each on 16 vCPUs (AMD EPYC, Intel Xeon).", "PBEsol single point without a core hole, in VASP, from a semilocal warm-up (160 atoms): 59 s on 16 vCPUs (Intel Xeon)."]}